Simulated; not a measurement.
{"formula": "In7AlAs8", "space_group": "F-43m", "property": "point defect", "of": {"defect": "interstitial H"}, "method": {"name": "r²SCAN+rVV10 supercell at one k-point, searched from several starting structures in PBEsol, corrected for its size, and set against HSE06's band edges", "program": "VASP 6.6.1, with our DFT code for the band edges and the permittivity, and pydefect 0.10.1 for the correction", "known_error": "Hydrogen's levels were 0.07 eV from measured ones on average in eight semiconductors; formation energies were 0.5 eV off for Schottky and Frenkel pairs, nearly all in halides, and a like calculation of neutral oxygen vacancies was 0.8 eV off."}, "notes": ["Charges from +1 to −1 were calculated, in a supercell of 64 atoms whose images lie 12.1 Å apart. There, at one mean-value k-point, away from Γ, VASP relaxed 13 defect structures with PBEsol, and then, with r²SCAN+rVV10, the best at each charge that the defect held. A relaxation stops, often at its first step in the second functional, once it is predicted to gain under 4 meV more in the first or 8 meV in the second, and that gain is counted. One that runs out of steps may have up to 50 meV left. The size correction (after Kumagai and Oba) uses a static permittivity of 13.7, from our DFT code's perturbation theory with r²SCAN. That functional gives this crystal a direct gap of only 0.43 eV, so the permittivity is a rough one, from a coarse k-mesh that avoids the points of high symmetry.", "H₂ is taken as no richer than at 1000 K and 1 bar, and all else is at 0 K."], "caution": "Some of these results are doubtful; see the notes after them.", "values": {"host_band_gap_eV": 0.69, "stable_charges": [1, -1], "further_charges_may_be_stable": true, "transition_levels": [{"charges": "+1/-1", "above_valence_band_eV": 0.69, "below_conduction_band_eV": 0.01}], "formation_energy_with_fermi_level_at_valence_band_top_eV": {"+1": 1.24, "-1": 2.62}, "formation_energy_with_fermi_level_in_mid_gap_eV": 1.59, "growth_for_these_energies": {"favours_the_defect": "most", "chemical_potentials_from_elements_at_0_K_eV": {"H": -0.71}, "in_equilibrium_with": ["H₂ gas at 1000 K and 1 bar"]}}, "structure": {"cell": {"a": 12.055}, "sites": [["In", "4a", 0, 0, 0], ["In", "24g", 0.0007, 0.25, 0.25], ["Al", "4b", 0.5, 0.5, 0.5], ["As", "16e", 0.3804, 0.3804, 0.3804], ["As", "16e", 0.875, 0.875, 0.875]], "relaxed_in": "r²SCAN+rVV10", "starting_structure": "an ordered model of a disordered alloy, made by putting other elements into a structure from the Materials Project or the Crystallography Open Database and relaxing it with the learned potential PET-OMat"}, "ground_state": {"method": "r²SCAN+rVV10", "program": "our DFT code", "energy_above_hull_meV_per_atom": 8, "magnetic_order": "none"}, "notes_on_the_results": {"notes": ["Aligned by the mean electrostatic potential, HSE06's valence-band top lies 0.15 eV below r²SCAN+rVV10's, and its conduction-band bottom 0.14 eV above r²SCAN+rVV10's, whose gap is 0.40 eV with the supercell's settings. Unless it is said below, a deep level stays put while those edges move, so its depth changes by that edge's shift.", "The level (+1/−1) takes more than one electron at once, but there the charge 0 lies 0.00 eV higher by a hydrogen-like estimate, so near that a negative U isn't shown.", "At a charge of +1, it has 1 As at 1.54 Å. At a charge of −1, it has 1 Al at 1.65 Å.", "The level (+1/−1) lies so near the conduction-band bottom that the charge −1 may not be stable. Only its likeliest places were calculated, so a lower one may have been missed. Only the nearest neighbours are listed, so longer bonds may be left out.", "The remaining notes are on the crystal's structure and ground state.", "In r²SCAN+rVV10, a gap as narrow as this crystal's is often half the real one, or less."]}, "run_times": {"this_property": ["Our DFT code, r²SCAN single point, 2 runs (16 atoms): 6 s (3×3×3 k-mesh) and 12 s (5×5×5 k-mesh) on 4 vCPUs (AMD EPYC).", "Our DFT code, r²SCAN single point with band energies (16 atoms, 4×4×4 k-mesh, bands at 32 k-points): 15 s on 16 vCPUs (AMD EPYC).", "Our DFT code, r²SCAN single point with band energies, 2 runs (16 atoms, 4×4×4 k-mesh): 10 s (bands at 2 k-points) and 15 s (bands at 4 k-points) on 4 vCPUs (AMD EPYC).", "Our DFT code, HSE06 single point (16 atoms, 4×4×4 k-mesh): 91 s on 16 vCPUs (AMD EPYC).", "Our DFT code, r²SCAN DFPT permittivity and Born charges with their ground state (16 atoms, 3×3×3 k-mesh): 1.9 min on 16 vCPUs (AMD EPYC).", "Our DFT code, r²SCAN DFPT Γ-point phonons with their ground state (16 atoms, 3×3×3 k-mesh): 11 min on 16 vCPUs (AMD EPYC).", "pydefect, finite-size charge corrections, 13 runs: 2 to 3 s each on 4 vCPUs, summing to 35 s.", "Its runs, timed or not, include those on the perfect crystal, and any on an element, but not those behind its hull of competing phases."]}}